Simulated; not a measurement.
{"formula": "Ba2SrWO6", "space_group": "C2/m", "property": "point defect", "of": {"defect": "W on Sr's site"}, "method": {"name": "r²SCAN supercell at one k-point, searched from several starting structures in PBEsol, corrected for its size, and set against HSE06's band edges", "program": "VASP 6.6.1, with our DFT code for the band edges and the permittivity, and pydefect 0.10.1 for the correction"}, "notes": ["Charges from +5 to +2 were calculated, in a supercell of 60 atoms whose images lie 10.4 Å apart. There, at one mean-value k-point, away from Γ, VASP relaxed 13 defect structures with PBEsol, and then, with r²SCAN, the best at each charge that the defect held. A relaxation stops, often at its first step in the second functional, once it is predicted to gain under 4 meV more in the first or 8 meV in the second, and that gain is counted. One that runs out of steps may have up to 50 meV left. The size correction (after Kumagai and Oba) uses a static permittivity of 19 to 31 by axis.", "The remaining notes are on the crystal's structure and ground state.", "In a wide-gap oxide of Ti, V, Nb, Ta, Mo or W, the gap in r²SCAN is typically 0 to 15% below the measured edge of absorption, by our tests."], "caution": "Some of these results are doubtful; see the notes after them.", "structure": {"cell": {"a": 10.444, "b": 6.036, "c": 6.138, "beta": 125.03}, "sites": [["Ba", "4i", 0.2477, 0, 0.7409], ["Sr", "2a", 0, 0, 0], ["W", "2d", 0, 0.5, 0.5], ["O", "4i", 0.2815, 0, 0.2089], ["O", "8j", 0.0404, 0.2749, 0.3233]], "relaxed_in": "r²SCAN", "starting_structure": "a calculated one from the Materials Project"}, "values": {"host_band_gap_eV": 4.3, "stable_charges": [5, 4, 3, 2], "further_charges_may_be_stable": true, "transition_levels": [{"charges": "+5/+4", "above_valence_band_eV": 0.86, "below_conduction_band_eV": 3.44}, {"charges": "+4/+3", "above_valence_band_eV": null, "below_conduction_band_eV": null}, {"charges": "+3/+2", "above_valence_band_eV": null, "below_conduction_band_eV": null}], "growth_for_these_energies": {"favours_the_defect": "most", "chemical_potentials_from_elements_at_0_K_eV": {"W": 0.0, "Sr": -2.67}, "in_equilibrium_with": ["elemental W", "solid Ba₂WO₅ from the Materials Project", "solid Sr₇W₄O₁₉ from the Materials Project"]}, "opposite_growth": {"chemical_potentials_from_elements_at_0_K_eV": {"W": -9.66, "Sr": -4.85}, "in_equilibrium_with": ["O₂ gas at 1000 K and 1 bar", "solid BaO from the Materials Project", "solid SrO from the Materials Project"], "adds_to_formation_energy_eV": 7.47}, "unpaired_electrons": {"+5": 1, "+4": 0, "+3": 1}, "capture_of_a_carrier": {"charge_before": 5, "captures": "electron", "zero_phonon_line_eV": 3.44, "relaxation_energy_eV": 0.37, "mean_phonon_energy_meV": 58, "huang_rhys_factor": 6.4, "classical_barrier_to_nonradiative_capture_eV": 6.26, "emission_peak_if_radiative_eV": 3.06, "emission_width_at_300_K_eV": 0.39}}, "ground_state": {"method": "r²SCAN", "program": "our DFT code", "energy_above_hull_meV_per_atom": 0, "magnetic_order": "none"}, "notes_on_the_results": {"notes": ["Aligned by the mean electrostatic potential, HSE06's valence-band top lies 0.72 eV below r²SCAN's, and its conduction-band bottom 0.35 eV above r²SCAN's, whose gap is 3.23 eV with the supercell's settings. These values leave out spin–orbit coupling, which narrows the ground state's gap by 0.02 eV. Unless it is said below, a deep level stays put while those edges move, so its depth changes by that edge's shift.", "It isn't known whether the defect can turn negative.", "At a charge of +4, it has 6 O at 1.95 Å, where Sr had 6 O at 2.43 Å. At a charge of +5, with one unpaired electron and 31% of the atoms' spin on three O, it has 6 O at 1.92 to 1.96 Å, where Sr had 6 O at 2.43 Å. At a charge of +3 the defect has the localised electron. 70% of its orbital is on one W, with 14% in all on two O nearby. The W's 6 bonds to O, of 1.82 to 2.47 Å, change by between −0.08 and +0.10 Å.", "At a charge of +5 the defect can capture an electron from the conduction-band bottom, which frees 3.44 eV. The atoms then move, by 1.5 amu^½ Å in mass-weighted distance, and give 0.37 eV to phonons, so the emission peaks at 3.06 eV. Of that relaxation, 0.28 eV is the correction for the cell's size, mostly for the ions' polarisation beyond it. The motion and its forces are only those within the cell. By the forces that set off that motion, the phonons' mean energy is 58 meV, and so the Huang–Rhys factor is 6.4. That makes the band 0.35 eV wide at half its height in the cold, and 0.39 eV at 300 K. The two states' parabolas cross 6.3 eV up, which is the classical barrier to capture without light. Any error in HSE06's gap passes into these energies. Stiff modes rule the phonons' mean energy, so the Huang–Rhys factor is a lower bound. This isn't the light of a transition within W's own d or f shells, which wasn't calculated. The electron is taken from its band's edge, though by this method it first traps itself in this crystal, by 0.21 eV, which would lower the zero-phonon line by as much. In our tests in GaN, this method's emission peaks were 0.15 to 0.9 eV too low.", "Where W has a partly filled d or f shell, its levels are less sure, since r²SCAN misplaces such a shell. At a charge of +5 the correction for the cell's size is −1.8 eV. It takes the charge as a point, and hasn't been tested here at so high a charge, so what rests on that state is less sure than usual.", "These further numbers aren't settled. By r²SCAN's own states, at +5, +4, +3 and +2, without the trapped one, (+3/+2) lies 0.25 eV inside the conduction band.", "An electron traps itself beside it by 0.28 eV, and in the perfect crystal by 0.21 eV, so the defect hardly binds it, and the energy and levels at a charge of +3 aren't counted. Whether a charge more negative than +2 is stable isn't known, since that turns on an energy that this method can't give.", "These numbers aren't settled, and are only for information. With the Fermi level at the valence-band top, the formation energy came out at −10.66 eV at a charge of +3, −6.53 eV or less at +2, −2.31 eV or less at +1 and 1.97 eV or less at 0. A bound isn't a run's energy, but that of the next charge with a weakly bound carrier added. A localised carrier's energy is from an orbital of the distorted cell without it, and moves with its band edge from r²SCAN to HSE06. Counted from the valence-band top, the runs put the level (+4/+3) at 4.02 eV.", "O₂ is taken as no richer than at 1000 K and 1 bar, and all else is at 0 K. With the Fermi level less than 3.67 eV above the valence-band top its energy is below zero, so it would form until it had pushed the Fermi level back.", "The size correction reaches 1.8 eV, so the energy at a charge of +5 and +4 is less sure. By this method, the last hole at a charge of +5 is bound hardly more deeply, if at all, than one that traps itself in the perfect crystal, which gains 0.81 eV with its self-interaction avoided. So it may belong or pass to the host, and that charge may not be stable. Each charge's spin was chosen at a k-point that splits degenerate levels, and in PBEsol unless another came close there, so a higher one may be the true one. Only the nearest neighbours are listed, so longer bonds may be left out. In such a compound of W, HSE06's gap may be too wide as well as too narrow, and the levels' depths err with it. The edges' error also passes into the formation energies of charged states, and of those with a shallow or localised carrier."], "on_the_method": {"known_error": "This sort of defect wasn't checked systematically, but donors' levels deeper than 0.1 eV were 0.4 eV from measured ones on average, and anion vacancies' 0.6 eV; formation energies were 0.5 eV off for Schottky and Frenkel pairs, nearly all in halides, and a like calculation of neutral oxygen vacancies was 0.8 eV off."}}, "run_times": {"this_property": ["Our DFT code, r²SCAN single point (10 atoms, 4×4×4 k-mesh): 9 s on 4 vCPUs (AMD EPYC).", "Our DFT code, HSE06 single point with band energies (10 atoms, 3×3×3 k-mesh, bands at 5 k-points): 32 s on 16 vCPUs (AMD EPYC).", "Our DFT code, r²SCAN single point with band energies (10 atoms, 5×5×5 k-mesh, bands at 4 k-points): 13 s on 4 vCPUs (AMD EPYC).", "Our DFT code, r²SCAN DFPT Γ-point phonons, permittivity and Born charges with their ground state (10 atoms, 4×4×4 k-mesh, further k-points of its own for the field's response): 24 s on 16 vCPUs (AMD EPYC).", "pydefect, finite-size charge corrections, 28 runs: 2 to 3 s each on 4 vCPUs (Intel Xeon), summing to 60 s.", "Its runs, timed or not, include those on the perfect crystal, and any on an element, but not those behind its hull of competing phases."]}}